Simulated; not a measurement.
{"formula": "VMn2Ru", "space_group": "F-43m", "property": "magnetic ground state among collinear orders", "method": {"name": "r²SCAN", "program": "dft", "known_error": "On metals of V to Ni other than oxides and halides in our tests, it told rightly whether a magnet has a net moment or is an antiferromagnet in 82 of 96, made strong magnets' net moments 14% too large on average, and gave moments to 13 of 22 that have no magnetic order. Its competing phases and elements may have used any of our builds. Put on one zero, their energies agreed within 0.13 meV per atom in nine of ten, but about one magnetic run in fifty ended in another state."}, "notes": ["The moments are spins alone, and a site's is that within a sphere whose radius is about 0.4 of its atom's shortest bond.", "A label such as Mn1 counts that element's sites, in the structure's order.", "The polarisation is averaged over about 0.1 eV.", "Moments that are too large can reverse the polarisation's sign, as they do in iron.", "In our tests r²SCAN made most magnetic metals' net moments too large, a few by over half. A weak moment can be several times too large, and even a large one may not be real.", "r²SCAN's large moments on Mn made several metals' volumes over 5% too large in our tests."], "caution": "Some of these results are doubtful; see the notes after them.", "structure": {"cell": {"a": 6.023}, "sites": [["V", "4a", 0, 0, 0], ["Mn", "4b", 0.5, 0.5, 0.5], ["Mn", "4c", 0.25, 0.25, 0.25], ["Ru", "4d", 0.75, 0.75, 0.75]], "relaxed_in": "r²SCAN", "starting_structure": "a calculated one from the Open Quantum Materials Database"}, "values": {"magnetic_order": "ferrimagnetic", "kind_of_order_is_decided_in_this_method": true, "net_moment_μB_per_formula_unit": 2.12, "magnetisation_T": 0.45, "site_moments_μB": {"V": 1.43, "Mn1": 3.72, "Mn2": -3.26, "Ru": -0.04}, "spin_polarisation_at_fermi_level_percent": 9, "list_of_orders": [{"order": "the ground state's order (spins opposed in all of the Mn2–V pairs at 2.63 Å and all of the Mn1–Mn2 pairs at 2.63 Å)", "energy_meV_per_magnetic_atom": -101}, {"order": "spins opposed in 3/4 of the Mn2–V pairs at 2.63 Å and 1/4 of the Mn1–Mn2 pairs at 2.63 Å (0.9 μB on V)", "energy_meV_per_magnetic_atom": -0.3}, {"order": "Mn opposed to V (spins opposed in all of the Mn2–V pairs at 2.63 Å and none of the Mn1–Mn2 pairs at 2.63 Å)", "energy_meV_per_magnetic_atom": 0}]}, "ground_state": {"method": "r²SCAN", "program": "dft", "energy_above_hull_meV_per_atom": 58}, "notes_on_the_results": {"notes": ["By their coarse meshes of k-points, the list's energies can be several meV off.", "Spins are opposed in all of the Mn1–Mn2 pairs at 2.61 Å and in all of the Mn2–V pairs at 2.61 Å.", "This is the lowest state found from 11 collinear starts. The list's distances and energies, per V or Mn atom, are from rougher runs with fewer k-points, on the structure relaxed from parallel spins. With the two compared states relaxed and with the full k-points, this state lies 108 meV per V or Mn atom below the state that parallel spins led to. Some spins of a parallel start turned over by themselves, so there is no relaxed parallel state to compare with. The list leaves out further states, from +18.3 up."]}}